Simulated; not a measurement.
{"material": "AlN with Mg on 25% of the cation sites and Zr on 25% of the cation sites, with the dopants filling adjacent basal planes in turn, stress-free", "series": ["AlN with 12 Mg on cation sites and 12 Zr on cation sites, in a cell of 48 formula units, stress-free: the dopants' arrangement changes", "AlN with n Mg on cation sites and n Zr on cation sites, in a cell of 48 formula units, with the dopants filling adjacent basal planes in turn, stress-free: the number n changes"], "method": "Plane-wave PAW DFT in our DFT code, with static nuclei, in a neutral periodic cell of 48 formula units, Al24Mg12Zr12N48. Structures were searched with the learned potential PET-MAD, which also proposed the steps, and relaxed on r²SCAN+rVV10's forces at the k-point (¼, ¼, ¼). Values in r²SCAN, PBEsol and LDA are each relaxed again in that functional, on its own lattice, and HSE06's are single points on the r²SCAN+rVV10 structures. Energies, gaps and charges are taken on four k-points that include Γ, after a search for lower electronic states, which also tries spin in the main method, and in the others if the gap is narrow. A gap is between the last filled and the first empty level there, a defect's included. The smooth cutoff is centred at 570 eV, or 510 eV in HSE06. The cell's size and c/a are free, and it keeps its hexagonal shape. Coordinations are Hoppe's effective ones, with their weighted bond lengths. The dopants' and vacancies' sites aren't searched again in the reversed state, so it can differ in energy. Uniform reversal is a climbing elastic band on which the columns of atoms along c are held in step. The atoms are otherwise free. A barrier is its top over the starting state. That top wasn't tested for a second unstable direction, so a lower way may lie beside it. The polarisation is half the charge that a reversal moves along c, by Berry phases. Those phases, and the images' and the reversed state's energies, are at (¼, ¼, ¼). The steepest slope is the field along c at which the band's own path would run downhill throughout. Nothing is relaxed in a field, so it only estimates the intrinsic coercive field. Real films switch by nuclei and moving walls, at lower fields. The free path holds no atoms, and its barrier depends on the cell's size. It was searched with PET-MAD, on which its way between the saddles rests. The other methods have only the saddle that is highest in the main one.", "known_errors": ["The checks against measurements give mean differences, for r²SCAN+rVV10 unless another method is named. Our marks were set beforehand. A value's is in brackets, and changes between compositions or stresses have to be within 50% of their size, with 80% going the right way.", "The polarisation, against the remanent one of AlScN, AlBN, AlYN, AlGdN, GaScN and ZnMgO films: 7% off on 15 values (mark 10%); the changes are 37% off; 6 of 6 go the right way. This met our marks.", "The steepest slope of a uniform reversal's energy against its polarisation, in stress-free cells, against alloy films' coercive fields: 4.0 times as large on 9 values (mark 50%). This missed our marks. In clamped AlScN it's 6 times. Films switch by nuclei and moving walls.", "That slope's relative changes, against those of coercive fields: the changes are 39% off; 12 of 14 go the right way. This met our marks.", "Barriers have no measured values. Other dopants weren't checked, nor the effects of vacancies.", "VASP's r²SCAN+rVV10 differs by 1% on 6 barriers (of 228 meV per formula unit on average).", "In undoped crystals, on 24 barriers (of 409 meV per formula unit on average), the differences from the RPA are 3% for r²SCAN+rVV10, 4% for r²SCAN, 8% for PBEsol, 4% for LDA and 2% for HSE06.", "The free path is searched twice, the second time harder, and the lower sound one is kept. ", "Our DFT code warns that the Berry phases' mesh is coarse, but 2×2×4 k-points changed 7 polarisations by 0.2% at most.", "Another quasi-random arrangement of the dopants changed 12 uniform barriers by 4% on average, and 19 meV per formula unit at most."], "starting_state": {"r²SCAN+rVV10": {"a_A": 3.273, "c_A": 5.251, "c_over_a": 1.604, "mean_u": 0.3813, "least_and_most_buckling_of_a_column_A": [0.6, 0.66], "volume_per_cation_site_A3": 24.36, "by_element": {"Mg": {"coordination": 3.9, "bond_A": 2.043, "bader_charge_e": 1.69}, "Zr": {"coordination": 3.9, "bond_A": 2.037, "bader_charge_e": 2.23}, "Al": {"coordination": 3.9, "bond_A": 1.935, "bader_charge_e": 2.48}, "N": {"coordination": 3.9, "bond_A": 1.986, "bader_charge_e": -2.22}}}, "gap_eV": {"r²SCAN+rVV10": 2.13, "HSE06": 2.86}}, "uniform_reversal": {"by the layered hexagonal structure": {"motion": "Each buckled layer flattens, and buckles the other way.", "barrier_meV_per_formula_unit": {"r²SCAN+rVV10": 54.8, "r²SCAN": 60.9, "HSE06": 49.5}, "polarisation_uC_per_cm2": {"r²SCAN+rVV10": 117.1, "r²SCAN": 116.9, "PBEsol": 116.1, "LDA": 117.9}, "steepest_slope_as_a_field_there_and_back_MV_per_cm": {"r²SCAN+rVV10": [11.3, 11.3], "r²SCAN": [12.1, 12.3], "PBEsol": [8.8, 8.8], "LDA": [8.6, 8.5]}, "reversed_state's_energy_meV_per_formula_unit": {"r²SCAN+rVV10": 0.0, "r²SCAN": 0.0, "PBEsol": 0.0, "LDA": 0.0}, "r²SCAN+rVV10": {"anions'_mean_travel_against_the_cations_A": 1.246, "effective_charge_of_an_anion_over_that_travel_e": -2.86, "images": {"charge_switched_uC_per_cm2": [0.0, 8.6, 20.7, 36.6, 56.7, 74.0, 95.0, 117.2, 139.2, 160.2, 177.6, 197.6, 213.4, 225.6, 234.2], "energy_meV_per_formula_unit": [0.0, 10.1, 30.6, 48.0, 54.6, 50.7, 36.1, 22.0, 36.2, 50.6, 54.6, 48.0, 30.6, 10.1, 0.0], "largest_force_left_eV_per_A": 0.06}}, "top": {"r²SCAN+rVV10": {"a_A": 3.439, "c_A": 4.619, "c_over_a": 1.343, "mean_u": 0.441, "least_and_most_buckling_of_a_column_A": [0.26, 0.29], "volume_per_cation_site_A3": 23.66, "by_element": {"Mg": {"coordination": 4.0, "bond_A": 2.044, "bader_charge_e": 1.7}, "Zr": {"coordination": 4.3, "bond_A": 2.065, "bader_charge_e": 2.29}, "Al": {"coordination": 4.1, "bond_A": 1.969, "bader_charge_e": 2.49}, "N": {"coordination": 4.1, "bond_A": 2.011, "bader_charge_e": -2.24}}}, "gap_eV": {"r²SCAN+rVV10": 2.63, "HSE06": 3.4}}}}, "lowest_free_path_found": {"search": "PET-MAD relaxed 10 paths, towards 1 reversed state. The one that was kept, by its r²SCAN+rVV10 top, began as the route by the layered hexagonal structure, taken as a moving front. It has 2 high summits in PET-MAD, of which r²SCAN+rVV10 refined 2.", "barrier_meV_per_formula_unit": {"r²SCAN+rVV10": 51.1, "r²SCAN": 55.0, "PBEsol": 35.9, "LDA": 32.6, "HSE06": 45.8}, "note": "Its columns are in step at its top, as at a saddle of uniform reversal, though a single atom can lead the motion there. That top is lower than the bands above found.", "r²SCAN+rVV10": {"barrier_eV_per_cell": 2.45, "columns_at_the_top": {"under a fifth of the way": 0, "on their way": 24, "over four fifths of the way": 0}}, "top": {"r²SCAN+rVV10": {"a_A": 3.431, "c_A": 4.653, "c_over_a": 1.356, "mean_u": 0.4382, "least_and_most_buckling_of_a_column_A": [0.19, 0.34], "volume_per_cation_site_A3": 23.72, "by_element": {"Mg": {"coordination": 3.9, "bond_A": 2.04, "bader_charge_e": 1.7}, "Zr": {"coordination": 4.2, "bond_A": 2.064, "bader_charge_e": 2.29}, "Al": {"coordination": 4.1, "bond_A": 1.966, "bader_charge_e": 2.49}, "N": {"coordination": 4.0, "bond_A": 2.007, "bader_charge_e": -2.24}}}, "gap_eV": {"r²SCAN+rVV10": 2.67, "HSE06": 3.44}}}, "changes": {"from": "AlN with Mg on 25% of the cation sites and Zr on 25% of the cation sites, stress-free", "the barrier to uniform reversal by the layered hexagonal structure, in meV per formula unit": {"r²SCAN+rVV10": 8.3, "r²SCAN": 6.4, "HSE06": 6.0, "methods_agree_on_the_sign": "yes"}, "the barrier on the lowest free path found, in meV per formula unit": {"r²SCAN+rVV10": 12.8, "r²SCAN": 8.9, "HSE06": 10.4, "methods_agree_on_the_sign": "yes among these, but there is no value in PBEsol and LDA", "note": "The other case's record lists a doubt on this. The two paths differ in kind, as only one has its rows in step at its top."}, "the polarisation that reverses by the layered hexagonal structure, in μC/cm²": {"r²SCAN+rVV10": 17.9, "r²SCAN": 16.5, "PBEsol": 20.8, "LDA": 23.7, "methods_agree_on_the_sign": "yes"}}, "r²SCAN+rVV10_structure_at_the_top_by_the_layered_hexagonal_structure": {"cell_A": [[10.318, 0.0, 0.0], [0.0, 11.914, 0.0], [0.0, 0.0, 9.238]], "fractional_positions": {"Mg": "0.9989 0.9989 0.0139; 0.1620 0.2467 0.9661; 0.0023 0.1656 0.2559; 0.1660 0.9163 0.2590; 0.4983 0.2580 0.9751; 0.5012 0.4189 0.2498; 0.3390 0.5013 0.9888; 0.3345 0.6675 0.2495; 0.6732 0.9948 0.9655; 0.8298 0.7579 0.9974; 0.6630 0.6633 0.2519; 0.8312 0.9194 0.2310", "Zr": "0.1700 0.4172 0.2279; 0.0004 0.5042 0.9525; 0.1647 0.7543 0.9649; 0.0015 0.6725 0.2534; 0.3274 0.0011 0.9584; 0.3302 0.1670 0.2299; 0.5026 0.7452 0.9641; 0.4986 0.9117 0.2424; 0.8431 0.2394 0.9563; 0.6662 0.1650 0.2239; 0.8317 0.4159 0.2502; 0.6618 0.5001 0.9659", "Al": "0.9861 0.9984 0.4675; 0.1658 0.2517 0.5017; 0.0104 0.1523 0.7148; 0.1804 0.4121 0.7437; 0.0105 0.4962 0.5102; 0.1792 0.7493 0.5033; 0.9941 0.6757 0.7145; 0.1554 0.9180 0.7071; 0.3342 0.0015 0.5072; 0.5024 0.2494 0.4961; 0.3378 0.1740 0.7431; 0.4937 0.4146 0.7209; 0.3348 0.4989 0.4866; 0.4978 0.7482 0.5042; 0.3315 0.6593 0.7181; 0.5052 0.9201 0.7292; 0.6699 0.0031 0.5036; 0.8309 0.2436 0.5093; 0.6549 0.1641 0.7490; 0.8281 0.4140 0.7183; 0.6587 0.5030 0.5038; 0.8142 0.7642 0.4805; 0.6765 0.6716 0.7157; 0.8427 0.9171 0.7413", "N": "0.0017 0.0008 0.2454; 0.1629 0.2500 0.2032; 0.9981 0.1775 0.4884; 0.1633 0.4145 0.4613; 0.9973 0.9952 0.6727; 0.1776 0.2527 0.7053; 0.0055 0.1555 0.9214; 0.1695 0.4188 0.9524; 0.9949 0.5040 0.1927; 0.1681 0.7523 0.1987; 0.0171 0.6573 0.4786; 0.1836 0.9095 0.4866; 0.0024 0.4949 0.7121; 0.1644 0.7469 0.7089; 0.9924 0.6727 0.9331; 0.1583 0.9201 0.9214; 0.3309 0.9966 0.1953; 0.4989 0.2532 0.2117; 0.3327 0.1650 0.4622; 0.5029 0.4151 0.4818; 0.3400 0.0082 0.7119; 0.4994 0.2472 0.7023; 0.3344 0.1701 0.9515; 0.4974 0.4207 0.9282; 0.3358 0.5009 0.2226; 0.5010 0.7459 0.1981; 0.3378 0.6665 0.4829; 0.4989 0.9173 0.4743; 0.3296 0.4961 0.6925; 0.5020 0.7536 0.7104; 0.3317 0.6640 0.9276; 0.4990 0.9148 0.9405; 0.6589 0.9985 0.2023; 0.8400 0.2514 0.1955; 0.6687 0.1680 0.4587; 0.8351 0.4172 0.4794; 0.6631 0.0051 0.7086; 0.8185 0.2502 0.7119; 0.6640 0.1661 0.9551; 0.8333 0.4134 0.9324; 0.6691 0.4972 0.2021; 0.8308 0.7479 0.2345; 0.6574 0.6650 0.4818; 0.8181 0.9213 0.4661; 0.6700 0.5004 0.7080; 0.8359 0.7530 0.6827; 0.6753 0.6679 0.9274; 0.8406 0.9171 0.9458"}}, "run_times": ["one route's r²SCAN+rVV10 relaxations and elastic bands in our DFT code, with starts and steps from PET-MAD (96 atoms): 735 s on 8 vCPUs (AMD EPYC 9755).", "a search for paths with PET-MAD, and its r²SCAN+rVV10 saddles in our DFT code, 2 runs (96 atoms): 2,795 to 4,727 s each on 16 vCPUs (AMD EPYC 9755, Intel Xeon 6975P-C).", "r²SCAN+rVV10 single points in our DFT code, with a search for lower electronic states and Bader charges (96 atoms): 830 s on 8 vCPUs (AMD EPYC 9755).", "the phases, bands and saddle relaxed again in r²SCAN, in our DFT code, with steps from PET-MAD (96 atoms): 575 s on 8 vCPUs (AMD EPYC 9755).", "r²SCAN single points in our DFT code, with a search for lower electronic states (96 atoms): 337 s on 8 vCPUs (AMD EPYC 9755).", "the phases, bands and saddle relaxed again in PBEsol, in our DFT code, with steps from PET-MAD (96 atoms): 486 s on 8 vCPUs (AMD EPYC 9755).", "PBEsol single points in our DFT code, with a search for lower electronic states (96 atoms): 75 s on 8 vCPUs (AMD EPYC 9755).", "the phases, bands and saddle relaxed again in LDA, in our DFT code, with steps from PET-MAD (96 atoms): 448 s on 8 vCPUs (AMD EPYC 9755).", "LDA single points in our DFT code, with a search for lower electronic states (96 atoms): 84 s on 8 vCPUs (AMD EPYC 9755).", "HSE06 single points in our DFT code, with a search for lower electronic states (96 atoms): 38 s on one H100.", "r²SCAN+rVV10 single points in our DFT code, with a search for lower electronic states and Berry phases (96 atoms): 626 s on 8 vCPUs (AMD EPYC 9755).", "r²SCAN single points in our DFT code, with a search for lower electronic states and Berry phases (96 atoms): 509 s on 8 vCPUs (AMD EPYC 9755).", "PBEsol single points in our DFT code, with a search for lower electronic states and Berry phases (96 atoms): 130 s on 8 vCPUs (AMD EPYC 9755).", "LDA single points in our DFT code, with a search for lower electronic states and Berry phases (96 atoms): 120 s on 8 vCPUs (AMD EPYC 9755)."]}